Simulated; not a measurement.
{"formula": "Ba2NiReO6", "space_group": "Fm-3m", "property": "orbital make-up of the electronic states", "method": {"name": "r²SCAN+U (U = 2.4 eV on Ni), with Löwdin's projections of the states", "program": "our DFT code", "known_error": "In our tests on eleven compounds of Cr to Ni, VASP's U, which acts on other orbitals than our DFT code's, gave the d states 1 to 9 points more of the valence edge, in one made the lowest empty state another band's, and moved the d states' centre up by up to 0.4 eV and the anion's p down by up to 0.6 in the five where those were compared, while another choice of orbitals often changes a share by 10 to 60% of itself."}, "notes": ["Our DFT code projects the states on free atoms' orbitals, made orthogonal by Löwdin's method, and our own script averages over energy, so counts and shares are approximate.", "A shell's centre is the mean energy of the middle 80% of its filled states, over all its element's atoms, and its marks are the means around their 10% and 90% points. Its count includes its share of the bonds, so a formally empty shell has one too.", "What a shell has below the lowest energy that is counted, as in the 2s bands of N, O and F, is left out, so its count can be short.", "Energies are from the Fermi level, and states are counted down to −12 eV, or −17 for Ba 5p. A shell may have gaps between its marks, so its centre is a mean and needn't be a level. Weight in a distant band can pull a mark far out, and the centre too.", "The U lowers the filled states of the shell that it acts on and raises the empty ones, so these figures depend on its size.", "Densities of states are of both spins, and are converged to about 5%, except beside narrow peaks and in dips. Those at the Fermi level are averaged over about 0.1 eV, so beside a steep edge they take in its tail.", "The rest of the states lies in shells that aren't named, such as most elements' outer s, or in no orbital, as between the atoms. Most metals' empty p shells aren't projected on, so their neighbours' counts and shares take in part of that weight.", "The empty d shell of Ba is projected on for the shares, and not for the counts.", "The d shell of Ba is wide enough to take in part of the neighbours' states, so its weight at the Fermi level can be too high.", "These states are calculated without spin–orbit coupling, which would split Ba 5p and Re 5d.", "The remaining notes are on the crystal's structure and ground state.", "The magnetic orders were compared without spin–orbit coupling, which is strong on Re, and can change which is lowest.", "r²SCAN+U can choose the wrong magnetic order, or give one to a crystal that really has none."], "caution": "The crystal's structure or ground state is in some doubt; see the notes after the results.", "structure": {"cell": {"a": 8.061}, "sites": [["Ba", "8c", 0.25, 0.25, 0.25], ["Ni", "4a", 0, 0, 0], ["Re", "4b", 0.5, 0.5, 0.5], ["O", "24e", 0.2611, 0, 0]], "relaxed_in": "r²SCAN+U (U = 2.4 eV on Ni)", "starting_structure": "a calculated one from the Materials Project"}, "values": {"filled_shells": {"Ba 5p": {"electrons_per_atom": 5.9, "centre_eV": -12.64, "lower_mark_eV": -13.0, "upper_mark_eV": -10.9}, "Ni 3d": {"electrons_per_atom": 8.1, "centre_eV": -5.22, "lower_mark_eV": -7.5, "upper_mark_eV": -3.2}, "Re 5d": {"electrons_per_atom": 4.0, "centre_eV": -6.2, "lower_mark_eV": -7.9, "upper_mark_eV": -1.2}, "O 2p": {"electrons_per_atom": 5.0, "centre_eV": -4.56, "lower_mark_eV": -7.3, "upper_mark_eV": -2.9}}, "states_at_the_fermi_level_per_eV_per_atom": 0.49, "mean_states_per_eV_per_atom_in_ranges_from_the_fermi_level": {"−1.5 to 0 eV": 0.067, "−0.3 to 0 eV": 0.3, "0 to 0.3 eV": 0.53, "0 to 1.5 eV": 0.39}, "shares_at_the_fermi_level_percent": {"Re 5d": 53, "O 2p": 38, "Ba 5d": 5, "Ni 3d": 1, "the rest": 4}, "states_at_the_fermi_level_per_eV_per_atom_of_its_element": {"Ba 5d": 0.12, "Ni 3d": 0.029, "Re 5d": 2.61, "O 2p": 0.31}}, "ground_state": {"method": "r²SCAN+U", "program": "our DFT code", "energy_above_hull_meV_per_atom": 29, "magnetic_order": "ferromagnetic"}, "notes_on_the_results": {"notes": ["Within 1.5 eV of the Fermi level the density of states, per eV and atom and averaged over about 0.1 eV, is highest (0.61) at +0.85 eV. It stays above half of that from +0.63 to +1.23 eV. Unaveraged, it is under 0.002, as in a gap or a very light band, from about −2.44 to −0.44 eV.", "The remaining notes are on the crystal's structure and ground state.", "The lowest calculated mixture of competing phases rests on the fitted energy of Ni, with which that metal's compounds are usually off by 0.1 eV for each of its atoms, and seldom by over 0.3. Alloys and other metal-rich compounds of Ni are left out in r²SCAN+U, and one of them might lower the mixture.", "The Re ions lie on a symmetry axis and, by a rough count from the net moment, may have their d level partly filled. Uniform strains that split it led to no clearly lower state, but no run started from a Jahn–Teller distortion that alternates from ion to ion. So r²SCAN+U could have missed a gap that needs such a distortion, or an order of the orbitals or charges.", "The electrons with a U may settle in several states, and this is the lowest that a search found in this cell.", "The crystal comes out as a metal with its U, which suits insulators: a U favours moments, and an order of charges or orbitals that would open a gap can be missed.", "Spin–orbit coupling takes the ground state's density of states at the Fermi level from 0.49 to 0.32 per eV per atom."]}, "run_times": {"this_property": ["Our DFT code, r²SCAN+U single point with density of states, 2 runs (10 atoms, 8×8×8 k-mesh, 14×14×14 k-mesh for the density of states, spin-polarised): 18 to 20 s each on 16 vCPUs (AMD EPYC).", "Of these, the runs added for the analysis of the shells (methods run: r²SCAN+U) used 5.3 vCPU-minutes.", "Of these, the runs added for the analysis of the Fermi level (methods run: r²SCAN+U) used 4.8 vCPU-minutes.", "A calculation may also rest on runs that weren't added for it."]}}